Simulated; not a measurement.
{"formula": "CaCu2S2", "space_group": "P-3m1", "property": "relaxed structure and formation energy", "method": {"name": "r²SCAN", "program": "dft", "known_error": "On compounds other than oxides and halides in our tests, it missed measured formation enthalpies by 0.06 eV per atom and volumes by 1.6% on average. Its competing phases and elements may have used any of our builds. Put on one zero, their energies agreed within 0.13 meV per atom in nine of ten, but about one magnetic run in fifty ended in another state."}, "notes": ["A learned potential took the relaxation's first steps, and DFT finished it. No distortion of lower symmetry was looked for, except any that an order of spins or orbitals brings, so the crystal may be unstable against one.", "The hull is built from a list of measured and predicted phases of these elements, in the same method. Most of those were relaxed by a learned potential and then loosely by DFT, which in a few left the potential's cell as it was.", "In our tests the cohesive energies of 22 transition metals missed by 0.4 eV per atom on average, and a compound carries its elements' errors in proportion.", "The formation energy is relative to fcc Ca, fcc Cu and orthorhombic S₈.", "r²SCAN puts Cu's and Ag's filled d levels too high, so such a compound's gap is typically 0.6 to 1.1 eV too narrow, and can close."], "structure": {"cell": {"a": 3.894, "c": 6.506}, "sites": [["Ca", "1a", 0, 0, 0], ["Cu", "2d", "1/3", "2/3", 0.3744], ["S", "2d", "1/3", "2/3", 0.7412]], "relaxed_in": "r²SCAN", "before_relaxation": {"source": "a measured one from the Crystallography Open Database", "space_group": "P-3m1", "cell": {"a": 3.94, "c": 6.523}, "sites": [["Ca", "1a", 0, 0, 0], ["Cu", "2d", "1/3", "2/3", 0.3765], ["S", "2d", "1/3", "2/3", 0.7463]]}}, "values": {"formation_energy_eV_per_atom": -1.101, "energy_above_hull_meV_per_atom": 17, "cohesive_energy_eV_per_atom": 4.26, "band_gap_eV": 1.62, "gap_is_direct": true, "least_direct_gap_eV": 1.62, "density_g_per_cm3": 4.49, "volume_Å3_per_atom": 17.09, "magnetic_order": "none", "dimensions_of_bonding": 3, "is_polar": false, "nearest_neighbours_Å": {"Cu–S": 2.37, "Ca–S": 2.81}, "neighbours": {"Ca": "6 S at 2.81 Å [CaS₆ octahedron]", "Cu": "4 S (3 at 2.37 and 1 at 2.39 Å) and 3 Cu at 2.78 Å [CuS₄ tetrahedron]", "S": "4 Cu (3 at 2.37 and 1 at 2.39 Å) and 3 Ca at 2.81 Å"}, "shortest_distances_of_other_pairs_Å": {"Ca–Cu": 3.31, "Ca–Ca": 3.89}, "lowest_mixture_of_other_formulas": [{"formula": "Cu3S2", "space_group": "P-42_1m", "share_of_atoms": 0.5, "formation_energy_eV_per_atom": -0.267, "structure_is_by_analogy": true}, {"formula": "CaS", "space_group": "Fm-3m", "share_of_atoms": 0.4, "formation_energy_eV_per_atom": -2.461, "structure_is_from": "the Materials Project"}, {"formula": "Cu", "share_of_atoms": 0.1}], "energy_above_that_mixture_meV_per_atom": 17}, "measured": ["Measured at an unlisted temperature: a = 3.940 Å and c = 6.523 Å (Purdy, Chemistry of Materials, 1998; COD 4001658). The relaxed volume is 2.6% smaller. In the measured cell, the relaxed fractional coordinates put every atom within 0.04 Å of its measured place."], "notes_on_the_results": {"notes": ["Through its 6 S, Ca shares edges with 6 Ca and 6 Cu, and corners with 12 Cu. Through its 4 S, Cu shares edges with 3 Ca and 3 Cu, and corners with 6 Ca and 6 Cu (Cu–S–Cu 110°).", "Only estimates put some other structures of this formula higher, so one may still be lower. They rest partly on a stored DFT result in the DFT code's r²SCAN+rVV10, shifted by a fit to the scale of the DFT code's r²SCAN, and partly on a structure that a learned potential relaxed, and DFT didn't. The nearest are in space groups Pnma and I4/mmm, and are estimated to lie about 40 and 105 meV per atom higher.", "The relaxed crystal is itself among the listed phases, one from OQMD.", "No moments survive from a start with parallel spins.", "The band gap is direct, at Γ."]}, "run_times": {"relaxation_and_ground_state": ["The learned potential PET-MAD, first guess at the structure, which DFT may not use (5 atoms): 9 s on 4 vCPUs (Intel Xeon).", "r²SCAN single point, 2 runs (5 atoms): 5 s (450 k-points) and 6 s (144 k-points, spin-polarised) on 4 vCPUs (AMD EPYC).", "r²SCAN relaxation (5 atoms, 144 k-points, 4 steps): 10 s on 4 vCPUs (AMD EPYC).", "r²SCAN single point with band energies, 2 runs (5 atoms, 144 k-points): 4 s (bands at 3 k-points) and 8 s (bands at 99 k-points) on 4 vCPUs (AMD EPYC).", "Together these used 2.8 vCPU-minutes."]}}